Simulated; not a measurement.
{"material": "Hf0.5Zr0.5O2 with Al on 3.12% of the cation sites, Sc on 3.12% of the cation sites and compensating vacancies on 1.56% of the O sites, stress-free", "series": ["Hf0.5Zr0.5O2 with 1 X on cation sites, 1 Sc on cation sites and 1 anion vacancy, in a cell of 32 formula units, stress-free: the element X changes", "Hf0.5Zr0.5O2 with 1 Al on cation sites, 1 X on cation sites and 1 anion vacancy, in a cell of 32 formula units, stress-free: the element X changes", "Fluorite oxides with 1 Al on cation sites, 1 Sc on cation sites and 1 anion vacancy, in a cell of 32 formula units, stress-free: the host changes", "Hf0.5Zr0.5O2 with n Al on cation sites, n Sc on cation sites and n anion vacancies, in a cell of 32 formula units, stress-free: the number n changes"], "method": "Plane-wave PAW DFT in our DFT code, with static nuclei, in a neutral periodic cell of 32 formula units, Hf15Zr15AlScO63. Structures were searched with the learned potential PET-MAD, which also proposed the steps, and relaxed on r²SCAN+rVV10's forces at the k-point (¼, ¼, ¼). Values in r²SCAN, PBEsol and LDA are each relaxed again in that functional, on its own lattice, and HSE06's are single points on the r²SCAN+rVV10 structures. Energies, gaps and charges are taken on four k-points that include Γ, after a search for lower electronic states, which also tries spin in the main method, and in the others if the gap is narrow. A gap is between the last filled and the first empty level there, a defect's included. The smooth cutoff is centred at 570 eV, or 510 eV in HSE06. The cell's edges are free and its angles held, but for the monoclinic phase's own. The polar phase's long axis is a, its polar and spacer layers alternate along b, and its polar axis is c. Space groups are those of the pure oxides. Each phase was tested for a plateau by relaxing its atoms further, towards 0.001 eV/Å, and then its cell if they moved, and any fall of over 0.5 meV per formula unit was kept. The cations are in one fixed quasi-random arrangement. Coordinations are Hoppe's effective ones, with their weighted bond lengths. PET-MAD tried each compensating vacancy or guest anion on each site in turn, separately in each stress-free phase. The search for the tetragonal phase leans against forms in which Hf and Zr lose their eighth bond, and of two searches for a sevenfold phase, one that keeps it whole is preferred to one that half collapses. Two cells' levels are lined up by the mean electrostatic potential at their O atoms. There is no vibrational, surface or interface energy.", "known_errors": ["The checks against measurements give mean differences, for r²SCAN+rVV10 unless another method is named. Our marks were set beforehand. A value's is in brackets, and changes between compositions or stresses have to be within 50% of their size, with 80% going the right way.", "The polar phase's lattice constants, against measured ones of HfO2 with Ce, Y or Zr and of ZrO2: 0.6% off on 16 values (mark 1%). This met our marks.", "The HSE06 gap, against a film of Hf0.5Zr0.5O2: 6% too high on 1 value (mark 10%). This met our marks.", "The tetragonal phase's energy over the monoclinic's at 0 K, against the heats of that change in hot HfO2 and ZrO2: 28% too high on 2 values (mark 30%); the change is 98% off. This missed our marks.", "Whether the dopants with which one lab found a high remanent polarisation (Y, La, Sr, Ba, Nd, Sm and Er) favour polar over monoclinic HfO2, at 6.25%, more than those with a low one (Al, Ga, In, Mg, Co and Ni): 42 of 42 pairs go the right way. This met our marks. The order within either group wasn't tested.", "Which way HfO2's phases move with more Y, Sr, Ba, Mg or Ce, against experiment: 5 of 6 go the right way. This met our marks. The wrong one is Mg's.", "Other dopants weren't checked, nor the effects of vacancies or strain.", "VASP's r²SCAN+rVV10 differs by 6% on 23 energies (of 36 meV per formula unit on average).", "In undoped crystals, on 33 energies (of 47 meV per formula unit on average), the differences from the RPA are 6% for r²SCAN+rVV10, 33% for r²SCAN, 13% for PBEsol, 35% for LDA and 50% for HSE06.", "A doped cell's stress-free phases are searched twice, the second time harder. So a lower form may remain.", "Another quasi-random arrangement of the dopants changed 84 energies between phases by 24% on average, and 28 meV per formula unit at most."], "energy_over_the_polar_phase_meV_per_formula_unit": {"monoclinic (P2₁/c)": {"r²SCAN+rVV10": -38.7, "r²SCAN": -52.0, "PBEsol": -55.5, "LDA": -45.2, "HSE06": -61.0, "methods_agree_on_the_sign": "yes"}, "antipolar orthorhombic (Pbca)": {"r²SCAN+rVV10": -13.6, "r²SCAN": -7.6, "PBEsol": -11.3, "LDA": -14.7, "HSE06": -3.4, "methods_agree_on_the_sign": "yes"}, "tetragonal (P4₂/nmc)": {"r²SCAN+rVV10": 20.1, "r²SCAN": 23.9, "PBEsol": 19.1, "LDA": 8.7, "HSE06": 24.3, "methods_agree_on_the_sign": "yes"}}, "lowest_of_these": {"r²SCAN+rVV10": "monoclinic", "r²SCAN": "monoclinic", "PBEsol": "monoclinic", "LDA": "monoclinic", "HSE06": "monoclinic"}, "r²SCAN+rVV10_over_the_polar_phase_in_two_other_quasi_random_arrangements_searched_once_meV_per_formula_unit": [{"monoclinic": -41.1, "antipolar": -18.1, "tetragonal": 16.1, "Pbcn": 70.0}, {"monoclinic": -41.4, "antipolar": -15.6, "tetragonal": 19.1}], "changes": {"from": "Hf0.5Zr0.5O2, stress-free", "the monoclinic (P2₁/c) phase's energy over the polar phase's, in meV per formula unit": {"r²SCAN+rVV10": 0.2, "r²SCAN": 3.7, "PBEsol": 0.9, "LDA": -1.0, "HSE06": 4.6, "methods_agree_on_the_sign": "too close to tell"}, "the antipolar orthorhombic (Pbca) phase's energy over the polar phase's, in meV per formula unit": {"r²SCAN+rVV10": 3.2, "r²SCAN": 5.4, "PBEsol": 2.7, "LDA": 1.2, "HSE06": 7.1, "methods_agree_on_the_sign": "too close to tell"}, "the tetragonal (P4₂/nmc) phase's energy over the polar phase's, in meV per formula unit": {"r²SCAN+rVV10": -33.8, "r²SCAN": -32.5, "PBEsol": -31.4, "LDA": -30.5, "HSE06": -29.9, "methods_agree_on_the_sign": "yes"}, "the polar phase's gap, in eV": {"r²SCAN+rVV10": -0.43, "r²SCAN": -0.35, "PBEsol": -0.32, "LDA": -0.38, "HSE06": -0.41, "methods_agree_on_the_sign": "yes"}, "the polar phase's last filled and first empty levels, in eV": {"HSE06": [0.03, -0.38]}}, "phases": {"polar orthorhombic (Pca2₁)": {"search": "PET-MAD relaxed 91 starts, of which 91 kept this phase, and r²SCAN+rVV10 refined 12.", "r²SCAN+rVV10": {"a_b_c_A": [5.245, 5.038, 5.07], "volume_per_cation_site_A3": 33.49, "by_element": {"Al": {"coordination": 4.9, "bond_A": 1.881, "bader_charge_e": 2.58}, "Hf": {"coordination": 6.7, "bond_A": 2.125, "bader_charge_e": 2.73}, "Zr": {"coordination": 6.6, "bond_A": 2.139, "bader_charge_e": 2.69}, "Sc": {"coordination": 6.8, "bond_A": 2.163, "bader_charge_e": 2.14}, "O": {"coordination": 3.3, "bond_A": 2.122, "bader_charge_e": -1.36}}, "mean_anion_shifts_from_fluorite_A": {"tetragonal_along_a": 0.35, "polar_along_c": 0.251, "antipolar_along_c": 0.262}, "rms_shift_from_the_pure_phase_A": 0.12}, "r²SCAN": {"a_b_c_A": [5.264, 5.048, 5.085]}, "PBEsol": {"a_b_c_A": [5.237, 5.032, 5.063]}, "LDA": {"a_b_c_A": [5.189, 4.994, 5.021]}, "gap_eV": {"r²SCAN+rVV10": 4.15, "r²SCAN": 4.23, "PBEsol": 3.71, "LDA": 3.67, "HSE06": 5.31}, "lowest_sites_found": [{"what": "anion vacancy", "bonded_sites": ["Al", "Hf", "Zr"], "nearest_dopant_A": 2.0}]}, "monoclinic (P2₁/c)": {"search": "PET-MAD relaxed 91 starts, of which 91 kept this phase, and r²SCAN+rVV10 refined 12.", "r²SCAN+rVV10": {"a_b_c_A": [5.262, 5.113, 5.188], "angles_deg": [90.0, 90.0, 99.5], "volume_per_cation_site_A3": 34.42, "by_element": {"Al": {"coordination": 4.9, "bond_A": 1.908, "bader_charge_e": 2.59}, "Hf": {"coordination": 6.7, "bond_A": 2.124, "bader_charge_e": 2.72}, "Zr": {"coordination": 6.6, "bond_A": 2.135, "bader_charge_e": 2.68}, "Sc": {"coordination": 6.5, "bond_A": 2.152, "bader_charge_e": 2.12}, "O": {"coordination": 3.4, "bond_A": 2.123, "bader_charge_e": -1.36}}}, "r²SCAN": {"a_b_c_A": [5.293, 5.136, 5.187], "angles_deg": [90.0, 90.0, 99.7]}, "PBEsol": {"a_b_c_A": [5.268, 5.114, 5.176], "angles_deg": [90.0, 90.0, 99.9]}, "LDA": {"a_b_c_A": [5.216, 5.069, 5.142], "angles_deg": [90.0, 90.0, 99.8]}, "gap_eV": {"r²SCAN+rVV10": 4.2, "r²SCAN": 4.21, "PBEsol": 3.72, "LDA": 3.69, "HSE06": 5.33}, "last_filled_and_first_empty_levels'_shifts_from_the_polar_phase_eV": {"HSE06": [0.0, 0.03]}, "lowest_sites_found": [{"what": "anion vacancy", "bonded_sites": ["Al", "Hf", "Zr"], "nearest_dopant_A": 2.0}]}, "antipolar orthorhombic (Pbca)": {"search": "PET-MAD relaxed 91 starts, of which 91 kept this phase, and r²SCAN+rVV10 refined 14.", "r²SCAN+rVV10": {"a_b_c_A": [5.223, 5.005, 5.063], "volume_per_cation_site_A3": 33.09, "by_element": {"Al": {"coordination": 4.9, "bond_A": 1.902, "bader_charge_e": 2.59}, "Hf": {"coordination": 6.8, "bond_A": 2.133, "bader_charge_e": 2.73}, "Zr": {"coordination": 6.6, "bond_A": 2.139, "bader_charge_e": 2.68}, "Sc": {"coordination": 6.8, "bond_A": 2.175, "bader_charge_e": 2.14}, "O": {"coordination": 3.4, "bond_A": 2.126, "bader_charge_e": -1.36}}}, "r²SCAN": {"a_b_c_A": [5.232, 5.02, 5.078]}, "PBEsol": {"a_b_c_A": [5.216, 5.0, 5.056]}, "LDA": {"a_b_c_A": [5.176, 4.96, 5.013]}, "gap_eV": {"r²SCAN+rVV10": 4.24, "r²SCAN": 4.29, "PBEsol": 3.76, "LDA": 3.72, "HSE06": 5.37}, "last_filled_and_first_empty_levels'_shifts_from_the_polar_phase_eV": {"HSE06": [-0.12, -0.05]}, "lowest_sites_found": [{"what": "anion vacancy", "bonded_sites": ["Al", "Zr", "Zr"], "nearest_dopant_A": 2.1}]}, "tetragonal (P4₂/nmc)": {"search": "PET-MAD relaxed 91 starts, of which 91 kept this phase, and r²SCAN+rVV10 refined 18.", "r²SCAN+rVV10": {"a_b_c_A": [5.172, 5.059, 5.07], "volume_per_cation_site_A3": 33.17, "by_element": {"Al": {"coordination": 4.0, "bond_A": 1.811, "bader_charge_e": 2.59}, "Hf": {"coordination": 6.6, "bond_A": 2.128, "bader_charge_e": 2.73}, "Zr": {"coordination": 6.6, "bond_A": 2.148, "bader_charge_e": 2.69}, "Sc": {"coordination": 6.6, "bond_A": 2.162, "bader_charge_e": 2.13}, "O": {"coordination": 3.3, "bond_A": 2.126, "bader_charge_e": -1.37}}, "rms_shift_from_the_pure_phase_A": 0.23, "share_of_Hf_and_Zr_with_eight_bonds_of_those_that_vacancies_allow": 0.72}, "r²SCAN": {"a_b_c_A": [5.195, 5.072, 5.083]}, "PBEsol": {"a_b_c_A": [5.156, 5.053, 5.067]}, "LDA": {"a_b_c_A": [5.097, 5.012, 5.024]}, "gap_eV": {"r²SCAN+rVV10": 4.56, "r²SCAN": 4.58, "PBEsol": 4.02, "LDA": 4.01, "HSE06": 5.71}, "last_filled_and_first_empty_levels'_shifts_from_the_polar_phase_eV": {"HSE06": [-0.08, 0.33]}, "lowest_sites_found": [{"what": "anion vacancy", "bonded_sites": ["Hf", "Hf", "Hf", "Sc"], "nearest_dopant_A": 2.4}]}, "non-polar orthorhombic (Pbcn)": {"search": "PET-MAD relaxed 91 starts, of which 91 kept this phase, and r²SCAN+rVV10 refined 8.", "not_found": "In r²SCAN+rVV10 it relaxed to a structure nearer to the polar phase. It ended 0.12 Å rms from the pure polar phase, with 0 atoms over 0.7 Å from its sites, and 8% of the way to another variant of it. That end lies at +0.0 meV per formula unit from the polar phase."}}, "r²SCAN+rVV10_structure_of_the_polar_phase": {"cell_A": [[10.49, 0.0, 0.0], [0.0, 10.075, 0.0], [0.0, 0.0, 10.14]], "fractional_positions": {"Al": "0.0527 0.0297 0.0327", "Hf": "0.0148 0.0089 0.4971; 0.9812 0.2391 0.7510; 0.0173 0.5052 0.4940; 0.9868 0.7425 0.2477; 0.2639 0.2429 0.5021; 0.2662 0.7384 0.4960; 0.4834 0.2446 0.2520; 0.4816 0.2402 0.7479; 0.5097 0.5063 0.0010; 0.5154 0.5089 0.4998; 0.4811 0.7369 0.2498; 0.7327 0.0108 0.7445; 0.7683 0.2398 0.9951; 0.7664 0.2400 0.4951; 0.7462 0.7374 0.0095", "Zr": "0.9899 0.2419 0.2458; 0.0144 0.5125 0.0000; 0.9871 0.7360 0.7327; 0.2407 0.0041 0.2581; 0.2254 0.0082 0.7570; 0.2665 0.2494 0.0027; 0.2319 0.5071 0.7470; 0.2601 0.7422 0.9992; 0.5153 0.0093 0.9997; 0.5145 0.0110 0.4981; 0.4801 0.7428 0.7486; 0.7392 0.0064 0.2443; 0.7366 0.5013 0.2511; 0.7335 0.5054 0.7520; 0.7635 0.7415 0.4980", "Sc": "0.2335 0.5090 0.2503", "O": "0.1482 0.1420 0.1333; 0.1165 0.1453 0.3807; 0.1322 0.1448 0.6314; 0.1044 0.1453 0.8889; 0.0685 0.4078 0.1705; 0.1807 0.4080 0.4303; 0.0641 0.4092 0.6757; 0.1814 0.4128 0.9260; 0.1278 0.6506 0.1225; 0.1167 0.6464 0.3737; 0.1323 0.6435 0.6193; 0.1107 0.6471 0.8699; 0.0674 0.9153 0.1829; 0.1826 0.9091 0.4337; 0.0611 0.9108 0.6770; 0.1507 0.9080 0.9369; 0.3934 0.1060 0.1286; 0.3664 0.1101 0.3782; 0.3818 0.1051 0.6268; 0.3585 0.1083 0.8778; 0.3216 0.3427 0.1780; 0.4326 0.3402 0.4323; 0.3157 0.3402 0.6791; 0.4328 0.3416 0.9247; 0.3827 0.6096 0.1214; 0.3685 0.6054 0.3743; 0.3824 0.6071 0.6226; 0.3606 0.6071 0.8741; 0.3187 0.8413 0.1767; 0.4294 0.8439 0.4240; 0.3091 0.8397 0.6809; 0.4238 0.8476 0.9242; 0.6430 0.1396 0.1220; 0.6177 0.1443 0.3718; 0.6323 0.1470 0.6223; 0.6094 0.1426 0.8732; 0.5683 0.4063 0.1770; 0.6806 0.4085 0.4293; 0.5653 0.4106 0.6811; 0.6826 0.4124 0.9310; 0.6291 0.6377 0.1298; 0.6155 0.6442 0.3762; 0.6340 0.6431 0.6274; 0.6065 0.6438 0.8800; 0.5741 0.8984 0.1698; 0.6826 0.9093 0.4233; 0.5651 0.9092 0.6755; 0.6925 0.9072 0.9228; 0.9055 0.1077 0.1038; 0.8679 0.1055 0.3664; 0.8826 0.1070 0.6162; 0.8524 0.1188 0.8593; 0.8185 0.3347 0.1759; 0.9287 0.3424 0.4222; 0.8145 0.3417 0.6722; 0.9249 0.3559 0.9165; 0.8785 0.6049 0.1241; 0.8672 0.6078 0.3731; 0.8836 0.6021 0.6221; 0.8636 0.6441 0.8765; 0.8255 0.8432 0.1645; 0.9319 0.8421 0.4258; 0.8191 0.8430 0.6775"}}, "run_times": ["one phase's search with PET-MAD, and its r²SCAN+rVV10 relaxations in our DFT code, 20 runs (95 atoms): 479 to 1,635 s each on 8 vCPUs (AMD EPYC, AMD EPYC 9755, Intel Xeon, Intel Xeon 6975P-C).", "tighter r²SCAN+rVV10 relaxations of the phases in our DFT code, 13 runs (95 atoms): 58 to 92 s each on 8 vCPUs (AMD EPYC 9755, Intel Xeon 6975P-C).", "r²SCAN+rVV10 single points in our DFT code, with a search for lower electronic states and Bader charges (95 atoms): 2,135 s on 8 vCPUs (AMD EPYC 9755).", "the phases, bands and saddle relaxed again in r²SCAN, in our DFT code, with steps from PET-MAD (95 atoms): 2,470 s on 8 vCPUs (AMD EPYC 9755).", "tighter r²SCAN relaxations of the phases in our DFT code (95 atoms): 230 s on 8 vCPUs (AMD EPYC 9755).", "r²SCAN single points in our DFT code, with a search for lower electronic states (95 atoms): 671 s on 8 vCPUs (AMD EPYC 9755).", "the phases, bands and saddle relaxed again in PBEsol, in our DFT code, with steps from PET-MAD (95 atoms): 1,357 s on 8 vCPUs (AMD EPYC 9755).", "tighter PBEsol relaxations of the phases in our DFT code (95 atoms): 196 s on 8 vCPUs (AMD EPYC 9755).", "PBEsol single points in our DFT code, with a search for lower electronic states (95 atoms): 195 s on 8 vCPUs (AMD EPYC 9755).", "the phases, bands and saddle relaxed again in LDA, in our DFT code, with steps from PET-MAD (95 atoms): 2,229 s on 8 vCPUs (AMD EPYC 9755).", "tighter LDA relaxations of the phases in our DFT code (95 atoms): 167 s on 8 vCPUs (AMD EPYC 9755).", "LDA single points in our DFT code, with a search for lower electronic states (95 atoms): 207 s on 8 vCPUs (AMD EPYC 9755).", "HSE06 single points in our DFT code, with a search for lower electronic states, 2 runs (95 atoms): 68 to 76 s each on one H100.", "r²SCAN+rVV10 single points in our DFT code, with a search for lower electronic states, 3 runs (95 atoms): 242 to 395 s each on 8 vCPUs (AMD EPYC 9755, Intel Xeon 6975P-C)."]}